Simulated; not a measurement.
{"formula": "Ba2ScTaS6", "space_group": "R-3m", "property": "refractive index and optical absorption", "method": {"name": "r²SCAN by independent particles, moved to HSE06's gap, without excitons, local fields, phonons or spin–orbit coupling", "program": "dft", "known_error": "In our tests on 54 crystals with direct gaps over 1.2 eV, it missed the refractive index measured below the gap by 3% on average, while Abbe numbers were about a quarter too high, and absorption near the edge was often only half the measured."}, "caution": "Some of these results are doubtful; see the notes after them.", "values": {"refractive_index_at_long_wavelengths": 2.9, "electronic_permittivity": 8.4, "refractive_index_at_589_nm": 3.7, "refractive_index_at_589_nm_by_polarisation": {"across c": 3.72, "along c": 3.65}, "birefringence_at_long_wavelengths": 0.067, "birefringence_at_589_nm": 0.072, "abbe_number": null, "onset_of_direct_absorption_at_1_per_μm_eV": 1.42, "onset_above_band_gap_eV": 0.53, "onset_of_direct_absorption_at_10_per_μm_eV": 1.95, "direct_absorption_at_589_nm_per_μm": 17, "efficiency_of_an_ideal_solar_cell_0.5_μm_thick_by_direct_absorption_percent": 19.6}, "structure": {"cell": {"a": 6.947, "c": 35.265}, "sites": [["Ba", "6c", 0, 0, 0.1275], ["Ba", "6c", 0, 0, 0.292], ["Sc", "6c", 0, 0, 0.4127], ["Ta", "3a", 0, 0, 0], ["Ta", "3b", 0, 0, 0.5], ["S", "18h", 0.1629, 0.8371, 0.0398], ["S", "18h", 0.165, 0.835, 0.4591]], "relaxed_in": "r²SCAN", "starting_structure": "a calculated one from the Alexandria database"}, "ground_state": {"method": "r²SCAN", "program": "dft", "energy_above_hull_meV_per_atom": 39, "magnetic_order": "none"}, "notes_on_the_results": {"notes": ["Every transition is moved up by 0.45 eV, which makes the least direct gap 0.89 eV, as in HSE06. That is also its band gap.", "The transition across r²SCAN's least direct gap, at Γ, is forbidden or nearly so: its Kane energy 2|p|²/m is under 0.01 eV. The first transition at that point whose mean Kane energy is 1 eV or more lies 0.56 eV higher.", "Direct absorption that is under 1 per μm, but can still matter in a thick piece, begins at the least direct gap of 0.89 eV.", "Some polarisation reaches 1 per μm at 1.22 eV, and at 1.43 eV all of them do, a spread of 0.21 eV. By axis, it is first reached at 1.22 eV across c and 1.43 eV along c. In between, the strongest absorption falls back to 0.97 per μm, at 1.36 eV.", "Up to 8 eV, the mean ε₂, smoothed by 0.1 eV, has peaks of 8.9 at 2.5 eV, 5.9 at 4.6 eV and 6.6 at 7.2 eV.", "Light of 589 nm lies above the direct gap, so the index there is the real part of a complex one, which we haven't tested and which can change fast with the wavelength. The mean index doesn't rise from 656 nm to 486, where it is 3.58 and 2.97, so it has no Abbe number.", "Sunlight (AM1.5G) offers 52.1 mA/cm² above the band gap of 0.89 eV, of which a film 500 nm thick on a mirror, with no reflection at its front, absorbs 36.0. With only the radiative loss of a perfect absorber with that gap, a film's efficiency would be 19.6%. That is as uncertain as the absorption near the edge.", "The shift exceeds the gap that it corrects, so the strength of the absorption near the edge is uncertain.", "The onsets share the error of HSE06's gap. In our tests on 27 semiconductors to which it gave under 1 eV, HSE06 missed the measured gap by 0.2 eV on average.", "The remaining notes are on the crystal's structure and ground state.", "In r²SCAN, a gap as narrow as this crystal's is often half the real one, or less."]}, "run_times": {"this_property": ["HSE06 single point, 2 runs (20 atoms, 32 k-points): 28 to 30 s each on 16 vCPUs (AMD EPYC).", "r²SCAN single point with independent-particle optics (20 atoms, 64 k-points, 210 bands, k·p interpolation between the k-points): 2.5 min on 4 vCPUs (AMD EPYC).", "r²SCAN single point with independent-particle optics (20 atoms, 64 k-points, 1 k-point for the optics, 66 empty bands): 38 s on 4 vCPUs (AMD EPYC).", "Together these used 28 vCPU-minutes."]}}